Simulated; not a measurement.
{"formula": "Li3PrBi2", "space_group": "P-3m1", "property": "surface energy and work function", "of": {"face": "(0 1 -1 1)", "terminations": ["Li, with Li at 0.67 Å and Bi at 1.51 Å beneath it as cut", "Li, with Bi at 0.84 Å beneath it as cut"]}, "method": {"name": "r²SCAN on a slab", "program": "our DFT code", "known_error": "In our r²SCAN tests, work functions were 0.2 eV too low on average and up to 0.7 (37 faces of 16 crystals), and five elements' mean surface energies within 21% of measurement; compounds' are untested."}, "notes": ["The surface stress is rough: in our test on one face of a metal, it went from 0.8 to 1.9 N/m with the mesh and the thickness.", "The cut breaks 12.4 Li–Bi (2.82 to 3.28 Å), 12.4 Li–Pr (3.76 to 3.81 Å), 7.5 Li–Li (2.93 Å) and 5.0 Pr–Bi (3.33 Å) bonds per nm², for the two new faces together.", "The slab's two sides differ, so its energy and stress are their means, and any pair of numbers is in the order of the terminations.", "The slab is bare and stoichiometric. A learned potential (PET-OMat) chose its cut and starting positions, from which r²SCAN relaxed it, with its middle held. A reconstruction may have been missed, and no other thickness was tried.", "The values leave out spin–orbit coupling.", "The remaining notes are on the crystal's structure and ground state.", "Pr is calculated as trivalent, with its 4f electrons held in the core, so their moment and levels are left out. Its PAW file is pslibrary's, regenerated with an added f projector that was set by agreement with VASP.", "The ground state's values with spin–orbit coupling are our DFT code's without it, plus the changes that VASP finds in r²SCAN, since our DFT code can't add it with our PAW files that hold 4f electrons in the core."], "caution": "The crystal's structure or ground state is in some doubt; see the notes after the results.", "values": {"mean_surface_energy_J_per_m2": 0.54, "work_function_eV": [2.54, 3.54], "mean_tensile_surface_stress_averaged_over_directions_N_per_m": 0.4, "outer_atoms_move_out_from_slab_middle_A": [{"Li": -0.43}, {"Li": -0.01}]}, "structure": {"cell": {"a": 4.703, "c": 7.523}, "sites": [["Li", "1a", 0, 0, 0], ["Li", "2d", "1/3", "2/3", 0.1453], ["Pr", "1b", 0, 0, 0.5], ["Bi", "2d", "1/3", "2/3", 0.7555]], "relaxed_in": "r²SCAN", "starting_structure": "a measured one from the Crystallography Open Database", "slab": {"atoms": 24, "thickness_A": 14.3, "surface_cell": {"a": 4.7, "b": 8.87, "gamma": 105.4}}}, "ground_state": {"method": "r²SCAN", "program": "our DFT code", "energy_above_hull_meV_per_atom": 0, "magnetic_order_without_4f_moments": "none"}, "notes_on_the_results": {"notes": ["Another cut of this face gives 0.49 J/m².", "The remaining notes are on the crystal's structure and ground state.", "The ground state's bands, in r²SCAN, touch or overlap only slightly, and that functional can close a real gap."]}, "run_times": {"this_property": ["The learned potential PET-OMat, first guess at the structure, which DFT may not use (6 atoms): 8 s on 4 vCPUs (AMD EPYC).", "The learned potential PET-OMat, screening and relaxations of candidate slabs, 3 runs (at most 112 atoms): from 55 s (1 face) to 6.0 min (13 faces) on 16 vCPUs (AMD EPYC), summing to 8.7 min.", "Our DFT code, r²SCAN relaxation in a fixed cell, 4 runs (cell with vacuum): from 18 s (24 atoms, 40 k-points, 5 steps) to 52 s (48 atoms, 20 k-points, 4 steps) on 16 vCPUs, summing to 2.2 min.", "Our DFT code, r²SCAN single point, 6 runs: from 17 s (24 atoms, 84 k-points, cell with vacuum) to 61 s (48 atoms, 42 k-points, cell with vacuum) on 16 vCPUs (AMD EPYC), summing to 2.9 min.", "Our DFT code, r²SCAN single point, 2 runs (6 atoms): 1.7 min (1,536 k-points) and 1.8 min (1,596 k-points) on 4 vCPUs (Intel Xeon).", "Our DFT code, r²SCAN single point with band energies, 3 runs (cell with vacuum): from 32 s (24 atoms, 84 k-points, bands at 22 k-points) to 75 s (48 atoms, 42 k-points, bands at 17 k-points) on 16 vCPUs (AMD EPYC), summing to 2.4 min.", "Together these used 4.5 vCPU-hours.", "These runs were for 4 cuts of its faces together."]}}